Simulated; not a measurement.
{"formula": "Bi4Ti3O12", "space_group": "Aea2", "property": "Seebeck coefficient against doping and temperature", "of": {"carriers": "electrons"}, "method": {"name": "Boltzmann equation at a constant relaxation time, on r²SCAN's bands with spin–orbit coupling", "program": "The DFT code and BoltzTraP2 26.3.1", "known_error": "In our only tests with gaps over 1 eV in r²SCAN, on three oxides and TiCoSb, whose gaps reach 2.2 eV, it fell short of all 14 measured coefficients, typically by a third. Our checks add no k-points between the lines that a note describes, so a value can occasionally be off by several times what they show, above all where many bands cross near an edge, as in a supercell."}, "notes": ["Each mass is that of one parabolic band with as many electrons and the same conductivity or Seebeck coefficient.", "While one sign of carrier conducts, the coefficient depends on how the relaxation time changes with energy, and not on its length. The second set of values has scattering in proportion to the density of states, which in doped crystals missed measurements by more, nearly always falling short, and sometimes had the wrong sign.", "The highest power factor is sought among the dopings of 10¹⁷ to 10²¹ per cm³ that give the coefficient the carriers' own sign, and leave the Fermi level within 0.5 eV of the gap.", "Doping only moves the Fermi level in the static crystal's bands, which is crude at 10²¹ per cm³. Phonon drag and polarons are left out, and whether the crystal can be so doped or so heated isn't calculated.", "The remaining notes are on the crystal's structure and ground state.", "With spin–orbit coupling a gap in r²SCAN is usually too narrow, so it needn't be nearer the real one than the gap without."], "caution": "Some of these results are doubtful; see the notes after them.", "values": {"net_doping_per_cm3": [1e+18, 1e+19, 1e+20, 1e+21], "seebeck_coefficient_microvolt_per_K": {"300 K": [-514, -317, -133, -49], "600 K": [-607, -409, -220, -87], "900 K": [-672, -474, -281, -120]}, "seebeck_coefficient_with_scattering_by_density_of_states_microvolt_per_K": {"300 K": [-482, -285, -97, 4], "600 K": [-547, -349, -154, -7], "900 K": [-596, -398, -202, -32]}, "seebeck_coefficient_by_axis_microvolt_per_K": {"a": {"300 K": [-531, -333, -140, -41], "600 K": [-609, -411, -217, -75], "900 K": [-665, -466, -272, -105]}, "b": {"300 K": [-435, -239, -60, -100], "600 K": [-526, -329, -148, -126], "900 K": [-623, -426, -244, null]}, "c": {"300 K": [-509, -312, -132, -55], "600 K": [-611, -414, -227, -98], "900 K": [-683, -485, -293, -133]}}, "conductivity_over_relaxation_time_1e18_per_ohm_m_s": {"300 K": [0.019, 0.19, 1.9, 14], "600 K": [0.018, 0.18, 1.7, 13], "900 K": [0.015, 0.15, 1.4, 11]}, "conductivity_over_relaxation_time_by_axis_1e18_per_ohm_m_s": {"a": {"300 K": [0.027, 0.28, 3.1, 21], "600 K": [0.028, 0.28, 2.7, 19], "900 K": [0.022, 0.22, 2.1, 15]}, "b": {"300 K": [0.0043, 0.04, 0.23, 0.56], "600 K": [0.0021, 0.02, 0.15, 0.66], "900 K": [0.0012, 0.012, 0.11, null]}, "c": {"300 K": [0.026, 0.26, 2.5, 21], "600 K": [0.024, 0.24, 2.3, 19], "900 K": [0.02, 0.2, 2.0, 16]}}, "fermi_level_above_the_conduction_band_bottom_eV": {"300 K": [-0.09, -0.03, 0.05, 0.25], "600 K": [-0.24, -0.12, 0.02, 0.22], "900 K": [-0.42, -0.24, -0.05, 0.18]}, "conductivity_mass_in_electron_masses": {"300 K": [1.5, 1.5, 1.5, 2.0], "600 K": [1.6, 1.6, 1.6, 2.2], "900 K": [1.9, 1.9, 2.0, 2.7]}, "seebeck_mass_in_electron_masses": {"300 K": [1.2, 1.2, 1.1, 1.6], "600 K": [1.2, 1.2, 1.2, 1.5], "900 K": [1.3, 1.3, 1.4, 1.5]}, "highest_power_factor_over_relaxation_time_1e10_W_per_m_K2_s": {"300 K": 3.4, "600 K": 10, "900 K": 16}, "doping_at_that_power_factor_per_cm3": {"300 K": 9e+19, "600 K": 5e+20, "900 K": 6e+20}, "seebeck_coefficient_at_that_power_factor_microvolt_per_K": {"300 K": -142, "600 K": -118, "900 K": -155}, "gap_of_these_bands_eV": 2.7}, "structure": {"cell": {"a": 5.425, "b": 33.003, "c": 5.478}, "sites": [["Bi", "8b", 0.0006, 0.0662, 0], ["Bi", "8b", 0.023, 0.2114, 0.0219], ["Ti", "4a", 0, 0, 0.4551], ["Ti", "8b", 0.002, 0.3723, 0.9498], ["O", "8b", 0.0578, 0.1801, 0.4408], ["O", "8b", 0.0701, 0.4416, 0.9042], ["O", "8b", 0.2059, 0.3766, 0.6389], ["O", "8b", 0.2272, 0.11, 0.7009], ["O", "8b", 0.2387, 0.2501, 0.7443], ["O", "8b", 0.2454, 0.0092, 0.1687]], "relaxed_in": "r²SCAN", "starting_structure": "a calculated one from the Materials Project"}, "ground_state": {"method": "r²SCAN", "program": "dft", "energy_above_hull_meV_per_atom": 0, "magnetic_order": "none"}, "notes_on_the_results": {"notes": ["The bands have a gap of 2.70 eV, against a gap of 2.91 eV without spin–orbit coupling.", "The sums count the calculated bands' states within 1.2 eV of the band edges, with BoltzTraP2's limit on the Fermi function's argument (fd._FD_XMAX) set to 60. For the second set, our script finds the mean squared velocity at each energy in bins of 0.005 meV, on up to eight randomly shifted k-meshes.", "BoltzTraP2 interpolated the bands from 494 k-points that symmetry leaves distinct, and misses further points near the edges by about 1 meV. The crystal's lattice planes lie up to 16.5 Å apart, so each k-point near a band edge was put on a line of 16 across the zone, at right angles to those planes. As a check, the sums were repeated with lines of half as many, and with a Fourier series that is smoother from one line to the next, each time with other random shifts. That changes the given tables of Seebeck coefficients and conductivities by 4% or less, with a coefficient's size taken as at least 86 μV/K and at most 500. Any that it changes by over 5%, or doesn't give, is null, as is an axis's coefficient wherever its conductivity is. So is any mass or power factor that rests on one, or itself changes by over 10%, or whose best doping isn't settled.", "The values without an axis are for grains of all orientations side by side. It can conduct under 5% as well along b as it does at best, so the coefficient there is of little use.", "The remaining notes are on the crystal's structure and ground state.", "The ground state's band edges weren't searched for again with spin–orbit coupling, so its gap with that may be too wide.", "Without spin–orbit coupling, a wide gap in r²SCAN of an oxide of Bi is typically within about 10% of the measured edge of absorption."]}, "run_times": {"this_property": ["r²SCAN+SOC single point with band energies, 4 runs (38 atoms, 36 k-points): from 1.8 min (bands at 26 k-points) to 3.6 min (bands at 66 k-points) on 16 vCPUs (AMD EPYC), summing to 9.7 min.", "r²SCAN+SOC single point with band energies, 3 runs (38 atoms, 36 k-points, bands at 118 k-points): 9.1 to 14 min each on 16 vCPUs (Intel Xeon), summing to 33 min.", "BoltzTraP2, band interpolation and Boltzmann transport, 3 runs (38 atoms, 60 bands): from 51 s (272 irreducible k-points) to 90 s (494 irreducible k-points) on 4 vCPUs (AMD EPYC), summing to 3.6 min.", "Together these used 12 vCPU-hours."]}}